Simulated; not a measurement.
{"formula": "GdScO3", "space_group": "Pnma", "property": "vacancy", "of": {"defect": "O vacancy", "site": ["O", "8d", 0.1953, 0.5638, 0.6929], "charge": 0}, "method": {"name": "r²SCAN supercell, relaxed in a fixed cell", "program": "dft", "known_error": "In 25 pure metals the vacancy's energy was 0.3 eV from the measured one on average and up to 1.1 eV off, and O's in twelve oxides 0.8 eV and up to 1.9; no alloy or metallic compound was checked, and of magnetic compounds only two oxides, whose O vacancies were 0.3 and 0.9 eV too high."}, "notes": ["It is in an antiferromagnetic supercell of 80 atoms that repeats every 11.0 Å.", "In the compound the chemical potential of O is at most its element's, and wherever it is lower, the vacancy costs less by as much.", "Only the neutral defect was calculated, though in a crystal with a gap a charged one may cost less.", "An element's sites are numbered in the order in which the structure lists them.", "The remaining notes are on the crystal's structure and ground state.", "The gap in r²SCAN is typically 20 to 30% too narrow, by our tests.", "r²SCAN can choose the wrong magnetic order, or give one to a crystal that really has none."], "caution": "The crystal's structure or ground state is in some doubt; see the notes after the results.", "values": {"formation_energy_with_its_atom_put_in_its_element_eV": 6.93, "the_same_with_no_atom_moved_eV": 6.99, "element_as": "O₂ molecules", "change_of_net_moment_muB": 0.0}, "structure": {"cell": {"a": 5.75, "b": 7.944, "c": 5.479}, "sites": [["Gd", "4c", 0.0609, 0.25, 0.4819], ["Sc", "4a", 0, 0, 0], ["O", "4c", 0.4498, 0.25, 0.6221], ["O", "8d", 0.1953, 0.5638, 0.6929]], "relaxed_in": "r²SCAN", "starting_structure": "a measured one from the Crystallography Open Database"}, "ground_state": {"method": "r²SCAN", "program": "dft", "energy_above_hull_meV_per_atom": 0, "magnetic_order": "antiferromagnetic"}, "notes_on_the_results": {"notes": ["Of the sites that DFT relaxed, the cheapest is O2.", "Relaxing moves the nearest atoms: 2 Sc by 0.02 Å outwards on average; 1 Gd by under 0.01 Å.", "The crystal's gap in r²SCAN is 4.62 eV, and the vacancy leaves 2.0 electrons in it, about 3.1 eV above the valence band.", "A learned potential (PET-OMat) gave DFT its first guesses, and found no other low minimum by pushing the atoms around this vacancy. Also relaxed: O1, 0.07 eV higher (its largest move is Gd's 0.05 Å and its highest filled level lies about 3.2 eV above the valence band).", "The remaining notes are on the crystal's structure and ground state.", "Learned potentials relaxed some other structures of this formula and put them higher, and DFT didn't calculate them, so one may still be lower."]}, "run_times": {"this_property": ["The learned potential PET-OMat, relaxations of a supercell with a vacancy (79 atoms, 2 defect positions): 49 s on 16 vCPUs (AMD EPYC).", "r²SCAN relaxation in a fixed cell, 3 runs (8 k-points, spin-polarised): from 57 s (80 atoms, 4 steps) to 2.3 min (79 atoms, 7 steps) on 16 vCPUs (AMD EPYC), summing to 5.0 min.", "r²SCAN single point, 2 runs (20 atoms, spin-polarised): 26 s (32 k-points) and 39 s (64 k-points) on 4 vCPUs (AMD EPYC).", "r²SCAN single point, 4 runs (79 atoms, spin-polarised): from 46 s (8 k-points) to 2.6 min (16 k-points) on 16 vCPUs (AMD EPYC), summing to 6.6 min.", "Together these used 3.4 vCPU-hours.", "Its runs, timed or not, include those on the perfect crystal, but not any shared ones behind its element's energy."]}}